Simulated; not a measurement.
{"formula": "Na2Zn(SO4)2·4H2O", "space_group": "P2_1/c", "property": "phonon spectrum", "method": {"name": "harmonic phonons by finite displacements in r²SCAN", "program": "The DFT code for the forces and phonopy 4.13 for the interpolation, with our own scripts for the force constants and sums", "known_error": "In our tests of r²SCAN on insulators without moments, the highest optical frequency at Γ, without any longitudinal shift, was typically 1.3% from the measured one (91 crystals) and the entropy at 298 K 1.2% (62), with nine in ten within about 6 and 4%, but one soft polar mode was 30% too low."}, "notes": ["The force constants are from frozen waves at 8 distinct wavevectors, on a superlattice that is at least 10 Å across.", "The LO–TO splitting is from Born charges and ε∞ found by perturbation theory with r²SCAN.", "The optical frequencies at Γ are without the shift of the longitudinal modes.", "The sums over the modes are given whether or not the crystal survives to each temperature, and leave out anharmonicity and thermal expansion.", "An instability between the calculated wavevectors could be missed, as could a weak one to a uniform strain.", "The Debye temperature is that of a Debye spectrum with the same mean frequency, and can lie far from the usual one, which rests on the sound waves.", "The dispersion's lines are in the reciprocal axes of the conventional cell, and run from Γ up to the wave that doubles the primitive cell. A point with * is interpolated, which is least sure for the lowest branches, and can make a real mode imaginary. At ζ = 0 the longitudinal modes have their shift for that direction. Only the lowest and the highest modes are listed, and … stands for the rest.", "Wavevectors q are in the reciprocal axes of the conventional cell.", "The remaining notes are on the crystal's structure and ground state.", "The gap in r²SCAN is typically 20 to 30% too narrow, by our tests."], "structure": {"cell": {"a": 5.468, "b": 8.221, "c": 11.028, "beta": 99.56}, "sites": [["Na", "4e", 0.1214, 0.0728, 0.3639], ["Zn", "2a", 0, 0, 0], ["H", "4e", 0.2205, 0.6375, 0.3421], ["H", "4e", 0.2372, 0.7231, 0.0125], ["H", "4e", 0.233, 0.0531, 0.8189], ["H", "4e", 0.3253, 0.6969, 0.6378], ["S", "4e", 0.3791, 0.213, 0.6369], ["O", "4e", 0.1226, 0.5364, 0.3349], ["O", "4e", 0.1755, 0.7155, 0.5773], ["O", "4e", 0.2145, 0.0839, 0.5795], ["O", "4e", 0.3224, 0.1297, 0.0729], ["O", "4e", 0.3569, 0.2291, 0.7695], ["O", "4e", 0.3563, 0.673, 0.8692]], "relaxed_in": "r²SCAN", "starting_structure": "a measured one from the Crystallography Open Database"}, "values": {"has_imaginary_modes": false, "highest_frequency_cm-1": 3540, "optical_frequencies_at_gamma_cm-1": [64, 75, 80, 81, 83, 87, 88, 99, 101, 108, 108, 111, 121, 121, 122, 123, 127, 133, 136, 137, 140, 142, 147, 152, 153, 165, 166, 168, 175, 176, 185, 187, 192, 196, 201, 202, 203, 206, 207, 209, 218, 226, 226, 228, 232, 239, 242, 257, 263, 268, 271, 274, 274, 280, 283, 288, 302, 338, 340, 370, 373, 389, 400, 437, 439, 440, 442, 462, 464, 472, 475, 522, 527, 533, 536, 587, 596, 598, 601, 604, 607, 607, 607, 613, 620, 621, 623, 646, 654, 685, 697, 719, 723, 729, 745, 751, 765, 795, 807, 889, 894, 904, 906, 953, 957, 958, 960, 976, 979, 980, 985, 1051, 1059, 1060, 1068, 1100, 1102, 1111, 1161, 1165, 1169, 1195, 1201, 1627, 1630, 1632, 1636, 1674, 1676, 1679, 1681, 3307, 3308, 3318, 3323, 3327, 3327, 3338, 3347, 3489, 3491, 3492, 3494, 3510, 3510, 3531, 3536], "highest_longitudinal_frequency_at_gamma_cm-1": 3540, "frequencies_at_zone_boundary_cm-1": {"q = (0, 0, 1/2)": [41, 41, 44, 44, 74, 74, 83, 83, 87, 87, 99, 99, 108, 108, 116, 116, 119, 119, 127, 127, 136, 136, 139, 139, 144, 144, 157, 157, 160, 160, 175, 175, 177, 177, 193, 193, 199, 199, 203, 203, 210, 210, 219, 219, 222, 222, 232, 232, 239, 239, 265, 265, 268, 268, 280, 280, 282, 282, 295, 295, 339, 339, 372, 372, 396, 396, 438, 438, 441, 441, 464, 464, 474, 474, 527, 527, 532, 532, 594, 594, 600, 600, 605, 605, 607, 607, 617, 617, 626, 626, 650, 650, 691, 691, 723, 723, 732, 732, 780, 780, 800, 800, 897, 897, 906, 906, 955, 955, 960, 960, 978, 978, 985, 985, 1057, 1057, 1069, 1069, 1106, 1106, 1151, 1151, 1177, 1177, 1199, 1199, 1628, 1628, 1634, 1634, 1675, 1675, 1681, 1681, 3308, 3308, 3321, 3321, 3327, 3327, 3344, 3344, 3490, 3490, 3495, 3495, 3521, 3521, 3538, 3538], "q = (0, 1/2, 0)": [53, 53, 65, 65, 79, 79, 87, 87, 92, 92, 96, 96, 104, 104, 114, 114, 120, 120, 129, 129, 133, 133, 137, 137, 144, 144, 154, 154, 161, 161, 171, 171, 181, 181, 189, 189, 195, 195, 207, 207, 212, 212, 214, 214, 224, 224, 236, 236, 241, 241, 264, 264, 269, 269, 276, 276, 283, 283, 298, 298, 339, 339, 372, 372, 394, 394, 437, 437, 444, 444, 467, 467, 471, 471, 524, 524, 538, 538, 591, 591, 598, 598, 604, 604, 610, 610, 618, 618, 623, 623, 671, 671, 678, 678, 713, 713, 745, 745, 755, 755, 816, 816, 888, 888, 918, 918, 953, 953, 958, 958, 978, 978, 981, 981, 1055, 1055, 1065, 1065, 1099, 1099, 1128, 1128, 1194, 1194, 1206, 1206, 1628, 1628, 1634, 1634, 1676, 1676, 1680, 1680, 3314, 3314, 3320, 3320, 3331, 3331, 3358, 3358, 3491, 3491, 3495, 3495, 3510, 3510, 3533, 3533], "q = (0, 1/2, 1/2)": [64, 64, 70, 70, 72, 72, 86, 86, 89, 89, 97, 97, 108, 108, 117, 117, 121, 121, 130, 130, 133, 133, 133, 133, 146, 146, 152, 152, 154, 154, 170, 170, 180, 180, 195, 195, 195, 195, 210, 210, 211, 211, 217, 217, 220, 220, 234, 234, 238, 238, 263, 263, 268, 268, 281, 281, 285, 285, 296, 296, 338, 338, 372, 372, 395, 395, 437, 437, 443, 443, 469, 469, 469, 469, 526, 526, 536, 536, 593, 593, 598, 598, 604, 604, 608, 608, 618, 618, 623, 623, 671, 671, 678, 678, 716, 716, 728, 728, 790, 790, 791, 791, 896, 896, 917, 917, 955, 955, 956, 956, 979, 979, 980, 980, 1058, 1058, 1065, 1065, 1103, 1103, 1123, 1123, 1195, 1195, 1205, 1205, 1629, 1629, 1634, 1634, 1676, 1676, 1680, 1680, 3314, 3314, 3320, 3320, 3334, 3334, 3347, 3347, 3489, 3489, 3496, 3496, 3523, 3523, 3526, 3526], "q = (1/2, 0, 0)": [70, 70, 74, 75, 78, 84, 85, 87, 92, 95, 95, 107, 107, 108, 108, 115, 117, 120, 121, 128, 129, 131, 132, 141, 146, 146, 150, 152, 156, 160, 165, 173, 175, 178, 180, 182, 193, 197, 200, 202, 204, 213, 214, 223, 225, 225, 229, 232, 241, 246, 251, 255, 263, 264, 283, 285, 286, 288, 293, 300, 340, 342, 373, 379, 396, 396, 440, 441, 443, 445, 469, 472, 478, 479, 526, 527, 533, 536, 592, 599, 599, 603, 604, 605, 606, 611, 614, 619, 620, 622, 661, 665, 669, 669, 715, 727, 735, 739, 748, 759, 795, 798, 890, 891, 902, 903, 953, 954, 959, 962, 977, 981, 981, 983, 1061, 1068, 1075, 1091, 1111, 1114, 1114, 1120, 1174, 1176, 1197, 1208, 1626, 1629, 1632, 1637, 1677, 1678, 1679, 1687, 3311, 3313, 3316, 3318, 3335, 3337, 3339, 3340, 3489, 3493, 3494, 3497, 3515, 3525, 3526, 3527], "q = (1/2, 1/2, 0)": [72, 72, 76, 76, 83, 83, 88, 88, 97, 97, 99, 99, 111, 111, 113, 113, 118, 118, 122, 122, 132, 132, 142, 142, 148, 148, 151, 151, 156, 156, 171, 171, 175, 175, 179, 179, 194, 194, 200, 200, 206, 206, 220, 220, 225, 225, 229, 229, 235, 235, 254, 254, 265, 265, 282, 282, 290, 290, 295, 295, 339, 339, 377, 377, 396, 396, 440, 440, 444, 444, 472, 472, 476, 476, 525, 525, 538, 538, 595, 595, 599, 599, 604, 604, 612, 612, 617, 617, 624, 624, 662, 662, 668, 668, 716, 716, 738, 738, 754, 754, 802, 802, 888, 888, 913, 913, 953, 953, 959, 959, 979, 979, 982, 982, 1069, 1069, 1079, 1079, 1113, 1113, 1115, 1115, 1171, 1171, 1207, 1207, 1629, 1629, 1633, 1633, 1676, 1676, 1684, 1684, 3311, 3311, 3317, 3317, 3338, 3338, 3341, 3341, 3489, 3489, 3497, 3497, 3520, 3520, 3527, 3527], "q = (1/2, 0, 1/2)": [73, 73, 74, 74, 80, 80, 87, 87, 95, 95, 102, 102, 109, 109, 113, 113, 117, 117, 124, 124, 128, 128, 140, 140, 141, 141, 149, 149, 154, 154, 170, 170, 173, 173, 182, 182, 193, 193, 202, 202, 213, 213, 219, 219, 229, 229, 237, 237, 241, 241, 253, 253, 257, 257, 284, 284, 287, 287, 294, 294, 342, 342, 375, 375, 397, 397, 441, 441, 444, 444, 470, 470, 478, 478, 528, 528, 532, 532, 593, 593, 602, 602, 604, 604, 611, 611, 615, 615, 622, 622, 662, 662, 670, 670, 719, 719, 732, 732, 775, 775, 784, 784, 891, 891, 904, 904, 953, 953, 960, 960, 979, 979, 982, 982, 1064, 1064, 1087, 1087, 1110, 1110, 1117, 1117, 1175, 1175, 1202, 1202, 1627, 1627, 1634, 1634, 1678, 1678, 1683, 1683, 3311, 3311, 3318, 3318, 3337, 3337, 3338, 3338, 3490, 3490, 3498, 3498, 3521, 3521, 3525, 3525], "q = (1/2, 1/2, 1/2)": [76, 76, 80, 80, 82, 82, 88, 88, 95, 95, 103, 103, 105, 105, 116, 116, 117, 117, 121, 121, 130, 130, 142, 142, 148, 148, 148, 148, 158, 158, 171, 171, 173, 173, 186, 186, 188, 188, 201, 201, 210, 210, 217, 217, 227, 227, 230, 230, 237, 237, 255, 255, 261, 261, 284, 284, 287, 287, 295, 295, 339, 339, 376, 376, 396, 396, 441, 441, 444, 444, 472, 472, 475, 475, 526, 526, 536, 536, 595, 595, 596, 596, 607, 607, 610, 610, 616, 616, 626, 626, 665, 665, 665, 665, 720, 720, 724, 724, 778, 778, 786, 786, 892, 892, 912, 912, 954, 954, 958, 958, 980, 980, 981, 981, 1073, 1073, 1076, 1076, 1113, 1113, 1114, 1114, 1171, 1171, 1207, 1207, 1630, 1630, 1631, 1631, 1677, 1677, 1683, 1683, 3311, 3311, 3316, 3316, 3335, 3335, 3343, 3343, 3489, 3489, 3498, 3498, 3521, 3521, 3525, 3525]}, "dispersion_cm-1": {"(ζ, 0, 0)": {"ζ = 0": [0, 0, 0, 64, 75, 80, 81, 83, 87, 88, 99, 102, 107, 109, 116, 121, 121, "…", 3495, 3510, 3528, 3531, 3536], "ζ = 1/4*": [43, 47, 68, 69, 71, 77, 86, 86, 89, 93, 99, 104, 110, 110, 114, "…", 3495, 3495, 3513, 3528, 3528, 3531], "ζ = 1/2": [70, 70, 74, 75, 78, 84, 85, 87, 92, 95, 95, 107, 107, 108, 108, "…", 3497, 3515, 3525, 3526, 3527]}, "(0, ζ, 0)": {"ζ = 0": [0, 0, 0, 64, 75, 80, 81, 83, 88, 88, 99, 101, 107, 110, 111, 121, 121, 122, "…", 3495, 3510, 3510, 3532, 3536], "ζ = 1/4*": [29, 35, 48, 70, 72, 81, 84, 85, 87, 92, 101, 101, 105, 106, 110, "…", 3495, 3510, 3510, 3532, 3535], "ζ = 1/2": [53, 53, 65, 65, 79, 79, 87, 87, 92, 92, 96, 96, 104, 104, 114, 114, 120, 120, 129, 129, 133, 133, 137, 137, 144, 144, 154, 154, 161, 161, "…", 3358, 3358, 3491, 3491, 3495, 3495, 3510, 3510, 3533, 3533]}, "(0, 0, ζ)": {"ζ = 0": [0, 0, 0, 65, 75, 80, 81, 83, 87, 88, 99, 101, 107, 109, 112, 121, 121, "…", 3496, 3510, 3531, 3536, 3538], "ζ = 1/4*": [22, 22, 41, 57, 63, 81, 83, 83, 85, 92, 98, 103, 109, 113, 113, "…", 3496, 3514, 3528, 3537, 3538], "ζ = 1/2": [41, 41, 44, 44, 74, 74, 83, 83, 87, 87, 99, 99, 108, 108, 117, 117, 119, 119, 127, 127, 136, 136, 139, 139, 144, 144, 157, 157, 160, 160, "…", 3344, 3344, 3490, 3490, 3495, 3495, 3521, 3521, 3538, 3538]}}, "density_of_states": {"bin_width_cm-1": 200, "percent_of_modes": [25, 19, 10, 13, 8, 7, 1, 0, 5, 0, 0, 0, 0, 0, 0, 0, 5, 5]}, "mean_frequency_cm-1": 847, "mean_frequency_by_element_cm-1": {"Na": 178, "Zn": 161, "H": 1704, "S": 676, "O": 472}, "debye_temperature_of_the_mean_frequency_K": 1624, "widest_gap_cm-1": 1614, "branch_groups": [{"branches": 60, "range_cm-1": [0, 302], "kinetic_energy_percent": {"O": 61, "Na": 20}}, {"branches": 2, "range_cm-1": [337, 343], "kinetic_energy_percent": {"O": 75, "Zn": 16}}, {"branches": 2, "range_cm-1": [369, 379], "kinetic_energy_percent": {"O": 92}}, {"branches": 2, "range_cm-1": [389, 404], "kinetic_energy_percent": {"O": 77, "Zn": 17}}, {"branches": 4, "range_cm-1": [437, 445], "kinetic_energy_percent": {"O": 98}}, {"branches": 4, "range_cm-1": [462, 479], "kinetic_energy_percent": {"O": 94}}, {"branches": 4, "range_cm-1": [522, 539], "kinetic_energy_percent": {"H": 82, "O": 14}}, {"branches": 12, "range_cm-1": [586, 628], "kinetic_energy_percent": {"O": 69, "S": 19, "H": 12}}, {"branches": 4, "range_cm-1": [646, 697], "kinetic_energy_percent": {"H": 68, "O": 26}}, {"branches": 8, "range_cm-1": [713, 840], "kinetic_energy_percent": {"H": 91}}, {"branches": 4, "range_cm-1": [887, 918], "kinetic_energy_percent": {"H": 87, "O": 12}}, {"branches": 4, "range_cm-1": [952, 962], "kinetic_energy_percent": {"H": 85, "O": 13}}, {"branches": 4, "range_cm-1": [976, 985], "kinetic_energy_percent": {"O": 87, "H": 11}}, {"branches": 12, "range_cm-1": [1051, 1211], "kinetic_energy_percent": {"O": 54, "S": 43}}, {"branches": 4, "range_cm-1": [1626, 1638], "kinetic_energy_percent": {"H": 94}}, {"branches": 4, "range_cm-1": [1674, 1693], "kinetic_energy_percent": {"H": 93}}, {"branches": 8, "range_cm-1": [3307, 3365], "kinetic_energy_percent": {"H": 94}}, {"branches": 8, "range_cm-1": [3489, 3540], "kinetic_energy_percent": {"H": 94}}], "zero_point_energy_meV_per_atom": 157.5, "vibrational_free_energy_meV_per_atom": {"50 K": 157, "100 K": 156, "200 K": 148, "298 K": 135, "600 K": 68, "1000 K": -66}, "vibrational_entropy_J_per_K_mol_atoms": {"50 K": 1.2, "100 K": 4.3, "200 K": 10.4, "298 K": 15.3, "600 K": 26.8, "1000 K": 37.0}, "isochoric_heat_capacity_J_per_K_mol_atoms": {"50 K": 2.7, "100 K": 6.5, "200 K": 11.0, "298 K": 14.0, "600 K": 18.7, "1000 K": 21.2}, "isochoric_specific_heat_at_298_K_J_per_g_K": 0.93, "mean_on_site_force_constant_N_per_m": {"Na": 49, "Zn": 149, "H": 260, "S": 1235, "O": 425}, "rms_displacement_along_one_axis_at_298_K_Å": {"Na": 0.128, "Zn": 0.107, "H": 0.175, "S": 0.097, "O": 0.127}, "rms_displacement_along_one_axis_at_0_K_Å": {"Na": 0.069, "Zn": 0.047, "H": 0.137, "S": 0.046, "O": 0.068}, "rms_displacement_by_axis_at_298_K_Å": {"Na": {"a": 0.135, "b": 0.129, "c": 0.121}, "Zn": {"a": 0.113, "b": 0.104, "c": 0.101}, "H": {"a": 0.175, "b": 0.177, "c": 0.172}, "S": {"a": 0.094, "b": 0.1, "c": 0.097}, "O": {"a": 0.124, "b": 0.128, "c": 0.127}}}, "ground_state": {"method": "r²SCAN", "program": "dft", "energy_above_hull_meV_per_atom": 0, "magnetic_order": "none"}, "notes_on_the_results": {"notes": ["The zone's boundary is listed only where a wave doubles the cell. The softest mode there has 52% of its kinetic energy on O, 17% on S, 17% on Zn and 13% on Na. O moves furthest."]}, "run_times": {"this_property": ["r²SCAN single point, 348 runs: from 8 s (50 atoms, 32 k-points) to 71 s (100 atoms, 16 k-points) on 16 vCPUs, summing to 2.8 h.", "r²SCAN DFPT permittivity and Born charges with their ground state (50 atoms, 24 k-points, further k-points of its own for the field's response): 42 s on 16 vCPUs (Intel Xeon).", "phonopy, phonon spectrum and thermal properties from given force constants (50 atoms): 20 s on 4 vCPUs (AMD EPYC).", "phonopy, phonon density of states from given force constants (50 atoms): 6 s on 4 vCPUs (AMD EPYC).", "phonopy, phonon dispersion from given force constants (50 atoms): 3 s on 4 vCPUs (AMD EPYC).", "Together these used 45 vCPU-hours."]}}